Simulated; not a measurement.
{"formula": "PbCO3", "space_group": "Pnma", "property": "relaxed structure and ground state", "method": {"name": "r²SCAN0", "program": "dft", "in_general": "The crystal is relaxed with density functional theory in a plane-wave PAW code, using r²SCAN0, a hybrid of r²SCAN with a quarter of exact exchange, with spin. DFT starts from a learned potential's guess (PET-MAD or PET-OMat) where that lies near the starting structure, and from the starting structure too where the guess goes far. A few collinear magnetic orders are tried wherever a moment survives, and the relaxation keeps the starting symmetry unless such an order lowers it. All this is at 0 K, for perfectly ordered crystals, without zero-point energy, spin–orbit coupling, a Hubbard U or long-range dispersion forces. Here r²SCAN relaxes each crystal first and searches its magnetic orders. r²SCAN0 then relaxes it again on a coarser k-mesh, and its energy is corrected to the usual mesh by the change that r²SCAN shows between the two. In HSE06, where we tested it, that leaves an error of about 2 meV per atom in an insulator, and up to 20 in a metal. Where both functionals give a crystal no moments and a gap of over 0.15 eV, and r²SCAN shows that the coarser mesh displaces its structure, that is corrected in the same way.", "caveats": ["Spin–orbit coupling, which is left out, may narrow this gap. In our tests on 186 insulators with lead, pooled over methods from PBE and r²SCAN to hybrids and G₀W₀, it took 0.3 eV off the gap in the median, and up to 1.4."]}, "structure": {"cell": {"a": 6.083, "b": 5.164, "c": 8.501}, "sites": [["Pb", "4c", 0.2458, 0.25, 0.0831], ["C", "4c", 0.0873, 0.25, 0.7412], ["O", "4c", 0.0946, 0.25, 0.5911], ["O", "8d", 0.0895, 0.036, 0.8166]], "relaxed_in": "r²SCAN0", "starting_structure": "a measured one from the Crystallography Open Database", "before_relaxation": {"space_group": "Pnma", "cell": {"a": 6.141, "b": 5.179, "c": 8.492}, "sites": [["Pb", "4c", 0.2456, 0.25, 0.083], ["C", "4c", 0.0872, 0.25, 0.7378], ["O", "4c", 0.0965, 0.25, 0.587], ["O", "8d", 0.0889, 0.0356, 0.814]]}}, "values": {"volume_Å3_per_atom": 13.35, "density_g_per_cm3": 6.65, "formation_energy_eV_per_atom": -1.482, "band_gap_eV": 5.69, "least_direct_gap_eV": 5.79, "magnetic_order": "none"}, "measured": ["Measured at an unlisted temperature: a = 6.141 Å, b = 5.179 Å and c = 8.492 Å (Chevrier et al., Zeitschrift für Kristallographie, 1992; COD 9008411). The relaxed volume is 1.1% smaller. In the measured cell, the relaxed fractional coordinates put every atom within 0.04 Å of its measured place."], "notes_on_the_results": {"notes": ["Relaxed PbCO₃: space group Pnma, 20 atoms in the primitive cell, 13.35 Å³ per atom, 6.65 g/cm³", "Neighbours: Pb has 9 O at 2.59 to 2.76 Å. C has 3 O at 1.28 Å. O1 has 1 C at 1.28 Å and 3 Pb (1 at 2.59 and 2 at 2.76 Å). O2 has 1 C at 1.28 Å and 3 Pb (1 at 2.66, 1 at 2.67 and 1 at 2.69 Å). The shortest Pb–C distance is 3.06 Å.", "Formation energy: −1.482 eV per atom, from fcc Pb (space group Fm-3m), graphite (space group P6_3/mmc) and O₂ molecules.", "Magnetism: no moments.", "r²SCAN had relaxed the crystal to 13.49 Å³ per atom.", "Band gap (r²SCAN0): 5.69 eV, indirect, from a point near k = (0, 0.25, 0) to Γ. The least direct gap is 5.79 eV, at Γ. Spin–orbit coupling, which is left out, may narrow this gap. In our tests on 186 insulators with lead, pooled over methods from PBE and r²SCAN to hybrids and G₀W₀, it took 0.3 eV off the gap in the median, and up to 1.4. On this structure r²SCAN's gap is 3.87 eV, and its least direct gap is 3.96 eV. Here k is in the reciprocal axes of the conventional cell."]}, "run_times": {"this_calculation": ["r²SCAN single point, 3 runs (20 atoms): from 5 s (18 k-points) to 13 s (150 k-points) on 4 vCPUs (Intel Xeon), summing to 31 s.", "r²SCAN relaxation (20 atoms, 36 k-points, 9 steps): 25 s on 4 vCPUs (Intel Xeon).", "r²SCAN relaxation (20 atoms, 144 k-points, 2 steps): 11 s on 16 vCPUs (Intel Xeon).", "r²SCAN0 relaxation (20 atoms, 18 k-points, 8 steps): 47 s on 16 vCPUs (AMD EPYC).", "r²SCAN single point with band energies (20 atoms, 36 k-points, bands at 71 k-points): 8 s on 16 vCPUs (AMD EPYC).", "r²SCAN single point with band energies (20 atoms, 36 k-points, bands at 21 k-points): 16 s on 4 vCPUs (Intel Xeon).", "r²SCAN0 single point with band energies (20 atoms, 24 k-points, bands at 2 k-points): 19 s on 16 vCPUs (AMD EPYC).", "Together these used 27 vCPU-minutes."]}}